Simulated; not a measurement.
{"formula": "CsPb2F7", "space_group": "Cmmm", "property": "electric field gradients and quadrupole couplings", "method": {"name": "r²SCAN", "program": "dft", "known_error": "In our tests on 74 crystals, 83 quadrupole couplings of various elements lay typically 10% from the measured ones, and within 25% four times in five, though small ones can be far off."}, "notes": ["The gradients are for atoms at rest. Vzz is the tensor's principal value of largest size. A coupling is the size of eQVzz/h, for the isotope's tabulated quadrupole moment Q (Stone, IAEA, INDC(NDS)-0833, 2021). A site's number counts its element's sites in the structure's order.", "Spin–orbit coupling is left out, which can move the gradients at and beside Pb. In our tests it moved some heavy elements' by next to nothing, and Bi's in Bi₂Se₃ by over half.", "We haven't compared a gradient at Pb with measurement, so the known error doesn't cover it."], "caution": "Some of these results are doubtful; see the notes after them.", "structure": {"cell": {"a": 7.203, "b": 11.738, "c": 4.475}, "sites": [["Cs", "2a", 0, 0, 0], ["Pb", "4j", 0, 0.3082, 0.5], ["F", "2c", 0.5, 0, 0.5], ["F", "4i", 0, 0.2986, 0], ["F", "8q", 0.1874, 0.1482, 0.5]], "relaxed_in": "r²SCAN", "starting_structure": "a calculated one from the Alexandria database"}, "values": {"sites": {"Cs": {"Vzz_1e21_V_per_m2": -7.01, "asymmetry": 0.86, "Vzz_axis": "along c", "isotope": "133Cs", "quadrupole_coupling_size_MHz": 0.582, "highest_NQR_line_MHz": 0.115}, "Pb": {"Vzz_1e21_V_per_m2": 6.45, "asymmetry": 0.39}, "F1": {"Vzz_1e21_V_per_m2": 16.7, "asymmetry": 0.15}, "F2": {"Vzz_1e21_V_per_m2": 15.8, "asymmetry": 0.03}, "F3": {"Vzz_1e21_V_per_m2": 9.12, "asymmetry": 0.24}}}, "ground_state": {"method": "r²SCAN", "program": "dft", "energy_above_hull_meV_per_atom": 85, "magnetic_order": "none"}, "notes_on_the_results": {"notes": ["At Pb, F1, F2 and F3, a coarser mesh of k-points may change the gradient by up to a quarter, or by 0.04 × 10²¹ V/m² where it is small.", "Where the asymmetry is near 1, Vzz's sign and axis say little.", "The remaining notes are on the crystal's structure and ground state.", "In our runs, under 1% of the halogen-rich crystals that began from a measured structure were metals without moments. So the real crystal may distort, split its valences or take moments, and have a gap, though HSE06 seldom opened one in such a metal's own structure."]}, "run_times": {"this_property": ["r²SCAN single point with electric field gradients, 2 runs (10 atoms): 12 s (960 k-points) and 24 s (2,160 k-points) on 16 vCPUs (Intel Xeon)."]}}